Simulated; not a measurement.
{"formula": "BaRh2Ge2", "space_group": "P2_1/c", "property": "electric field gradients and quadrupole couplings", "method": {"name": "r²SCAN", "program": "dft", "known_error": "In our tests on 74 crystals, 83 quadrupole couplings of various elements lay typically 10% from the measured ones, and within 25% four times in five, though small ones can be far off."}, "notes": ["The gradients are for atoms at rest. Vzz is the tensor's principal value of largest size. A coupling is the size of eQVzz/h, for the isotope's tabulated quadrupole moment Q (Stone, IAEA, INDC(NDS)-0833, 2021). A site's number counts its element's sites in the structure's order."], "caution": "Some of these results are doubtful; see the notes after them.", "values": {"sites": {"Ba": {"Vzz_1e21_V_per_m2": 7.69, "asymmetry": 0.97, "isotope": "137Ba", "quadrupole_coupling_size_MHz": 43.9, "highest_NQR_line_MHz": 25.2}, "Rh1": {"Vzz_1e21_V_per_m2": 6.27, "asymmetry": 0.59}, "Rh2": {"Vzz_1e21_V_per_m2": -1.86, "asymmetry": 0.53}, "Ge1": {"Vzz_1e21_V_per_m2": -9.63, "asymmetry": 0.84, "isotope": "73Ge", "quadrupole_coupling_size_MHz": 45.7, "highest_NQR_line_MHz": 7.16}, "Ge2": {"Vzz_1e21_V_per_m2": 15.1, "asymmetry": 0.55, "isotope": "73Ge", "quadrupole_coupling_size_MHz": 71.5, "highest_NQR_line_MHz": 11.6}}}, "structure": {"cell": {"a": 8.179, "b": 6.772, "c": 7.884, "beta": 92.85}, "sites": [["Ba", "4e", 0.234, 0.115, 0.4949], ["Rh", "4e", 0.1439, 0.6652, 0.6695], ["Rh", "4e", 0.3755, 0.6019, 0.3894], ["Ge", "4e", 0.0747, 0.5797, 0.3663], ["Ge", "4e", 0.4405, 0.6517, 0.6885]], "relaxed_in": "r²SCAN", "starting_structure": "a calculated one from the Open Quantum Materials Database"}, "ground_state": {"method": "r²SCAN", "program": "dft", "energy_above_hull_meV_per_atom": 16, "magnetic_order": "none"}, "notes_on_the_results": {"notes": ["At Rh1, Rh2, Ge1 and Ge2, a coarser mesh of k-points may change the gradient by up to a quarter, or by 0.04 × 10²¹ V/m² where it is small.", "Where the asymmetry is near 1, Vzz's sign and axis say little.", "The remaining notes are on the crystal's structure and ground state.", "The crystal lies 16 meV per atom above another structure of this formula, one from the Materials Project in space group I4/mmm."]}, "run_times": {"this_property": ["r²SCAN single point with electric field gradients, 2 runs (20 atoms): 31 s (210 k-points) and 2.1 min (448 k-points) on 16 vCPUs (Intel Xeon)."]}}